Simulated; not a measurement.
{"formula": "SrTaO2N", "space_group": "Ama2", "property": "band gap under pressure", "method": {"name": "r²SCAN, from cells of slightly less and more volume with the shape and atoms relaxed, at 0 K", "program": "dft", "known_error": "In our tests of r²SCAN on nine mostly stiff crystals without moments, the gap's dE/d ln V was on average 1.0 eV from the measured one and its dE/dP 7 meV per GPa, though a soft crystal's error per GPa can be many times that."}, "notes": ["The slopes leave out spin–orbit coupling, which can change them.", "The remaining notes are on the crystal's structure and ground state.", "The gap in r²SCAN is typically 20 to 30% too narrow, by our tests.", "With spin–orbit coupling a gap in r²SCAN is usually too narrow, so it needn't be nearer the real one than the gap without."], "caution": "Some of these results are doubtful; see the notes after them.", "structure": {"cell": {"a": 8.034, "b": 8.161, "c": 7.971}, "sites": [["Sr", "4b", 0.25, 0.003, 0], ["Sr", "4b", 0.25, 0.0018, 0.4897], ["Ta", "8c", 0.008, 0.2586, 0.2425], ["O", "4a", 0, 0, 0.2274], ["O", "4b", 0.25, 0.2583, 0.6982], ["O", "8c", 0.0374, 0.2577, 0.9869], ["N", "4a", 0, 0, 0.7431], ["N", "4b", 0.25, 0.2444, 0.2718]], "relaxed_in": "r²SCAN", "starting_structure": "a calculated one from the Alexandria database"}, "values": {"gap_slope_with_pressure_meV_per_GPa": null, "gap_slope_with_log_volume_eV": null, "least_direct_gap_slope_with_log_volume_eV": null, "hydrostatic_bulk_modulus_GPa": 187}, "ground_state": {"method": "r²SCAN", "program": "dft", "energy_above_hull_meV_per_atom": 0, "band_gap_eV": 1.47, "band_gap_with_spin_orbit_eV": 1.37, "magnetic_order": "none"}, "notes_on_the_results": {"notes": ["With 2% less and more volume (steps of 0.02 in ln V), and the shape and atoms relaxed, the pressure changes by +3.89 and −3.57 GPa, which is a bulk modulus of 187 GPa. Each 1% of volume changes a by 0.39%, b by 0.24% and c by 0.38%.", "The r²SCAN gap changes by +42 meV when squeezed and by −33 meV when stretched. Those make no single slope. The squeezed side alone gives a dE/d ln V of −2.11 eV and the stretched side −1.67, and neither counts as a result.", "The least direct gap changes by +85 meV when squeezed and by −74 meV when stretched. Those make no single slope. The squeezed side alone gives a dE/d ln V of −4.23 eV and the stretched side −3.69, and neither counts as a result.", "Its elastic constants didn't settle whether the structure is mechanically stable, and these results are for it with its symmetry kept."]}, "run_times": {"this_property": ["r²SCAN relaxation in a fixed cell, 8 runs (20 atoms, 150 k-points): from 16 s (4 steps) to 62 s (6 steps) on 16 vCPUs, summing to 5.3 min.", "r²SCAN single point with band energies, 3 runs (20 atoms, 32 k-points): from 9 s (bands at 43 k-points) to 16 s (bands at 42 k-points) on 16 vCPUs (Intel Xeon), summing to 39 s.", "Together these used 95 vCPU-minutes."]}}